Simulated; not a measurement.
{"formula": "La2AgGeSe5", "space_group": "Cmc2_1", "property": "plasma frequency and Fermi velocity", "method": {"name": "r²SCAN+rVV10", "program": "The DFT code and BoltzTraP2 26.3.1", "known_error": "In our tests on 28 metals, its plasma frequencies missed the measured ones by 13% in the median and were mostly too high, most of all in the magnets Fe and FeSn, at 1.7 and 2.6 times the measured."}, "notes": ["BoltzTraP2 interpolated the bands from 599 irreducible k-points. The sums over the Fermi surface are at 300 K, without spin–orbit coupling. The plasma frequency is Drude's, unscreened. All electrons are taken to have one mean free path λ, which isn't calculated. Correlations that make electrons heavier are left out."], "caution": "Some of these results are doubtful; see the notes after them.", "values": {"plasma_frequency_eV": 2.12, "rms_fermi_velocity_1e5_m_per_s": 8.98, "resistivity_times_mean_free_path_1e-16_ohm_m2": 99.3, "lowest_plasma_frequency_eV": 0.1, "highest_plasma_frequency_eV": 3.65, "resistivity_times_mean_free_path_along_best_axis_1e-16_ohm_m2": 33.3, "resistivity_times_mean_free_path_along_worst_axis_1e-16_ohm_m2": null}, "structure": {"cell": {"a": 4.361, "b": 17.749, "c": 11.602}, "sites": [["Ag", "4a", 0, 0.2197, 0], ["La", "4a", 0, 0.1223, 0.3466], ["La", "4a", 0, 0.1263, 0.7262], ["Ge", "4a", 0, 0.4323, 0.5725], ["Se", "4a", 0, 0.0425, 0.9842], ["Se", "4a", 0, 0.2949, 0.3548], ["Se", "4a", 0, 0.3136, 0.6775], ["Se", "4a", 0, 0.3661, 0.0321], ["Se", "4a", 0, 0.4974, 0.7583]], "relaxed_in": "r²SCAN+rVV10", "starting_structure": "a calculated one from the Alexandria database"}, "ground_state": {"method": "r²SCAN+rVV10", "program": "dft", "energy_above_hull_meV_per_atom": 94, "magnetic_order": "none"}, "notes_on_the_results": {"notes": ["The plasma frequency is 3.65 eV along a, 0.28 along c and 0.10 along b, with a root mean square of 2.12. On their own k-mesh, these sums have 0.053 states per eV and atom at the Fermi level.", "The resistivity times λ is 33.3 × 10⁻¹⁶ Ω m² along a, 5200 along c and 44000 along b, with a harmonic mean of 99.3. A product of over 999 isn't given as a value, since it is only rough, and the k-mesh's noise can make it far too low.", "A plasma frequency under 0.2 eV may be mostly the k-mesh's noise.", "Its free electrons move almost only along one direction. Such a metal often opens a gap by a Peierls distortion, which needs a larger cell or less symmetry than the relaxation allows."]}, "run_times": {"this_property": ["r²SCAN+rVV10 single point with band energies, 7 runs (18 atoms, 120 k-points): from 26 s (bands at 48 k-points) to 2.2 min (bands at 599 k-points) on 16 vCPUs (AMD EPYC), summing to 9.9 min.", "BoltzTraP2, band interpolation and Boltzmann transport, 4 runs (18 atoms, 2 bands): from 3 s (48 irreducible k-points) to 5 s (599 irreducible k-points) on 4 vCPUs (AMD EPYC), summing to 16 s.", "Together these used 2.7 vCPU-hours."]}}